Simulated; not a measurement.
{"formula": "Li2ZnCl4", "space_group": "Fd-3m", "property": "Seebeck coefficient against doping and temperature", "of": {"carriers": "electrons"}, "method": {"name": "Boltzmann equation at a constant relaxation time, on r²SCAN's bands with spin–orbit coupling", "program": "The DFT code and BoltzTraP2 26.3.1", "known_error": "In our only tests with gaps over 1 eV in r²SCAN, on three oxides and TiCoSb, whose gaps reach 2.2 eV, it fell short of all 14 measured coefficients, typically by a third."}, "notes": ["BoltzTraP2 interpolated the bands from 36 k-points that symmetry leaves distinct, and misses further points near the edges by about 4 meV.", "Each mass is that of one parabolic band with as many electrons and the same conductivity or Seebeck coefficient.", "While one sign of carrier conducts, the coefficient depends on how the relaxation time changes with energy, and not on its length. The second set of values has scattering in proportion to the density of states, which in doped crystals missed measurements by more, nearly always falling short, and sometimes had the wrong sign.", "Doping only moves the Fermi level in the static crystal's bands, which is crude at 10²¹ per cm³. Phonon drag and polarons are left out, and whether the crystal can be so doped or so heated isn't calculated.", "The remaining notes are on the crystal's structure and ground state.", "The gap of a halide in r²SCAN is typically 25 to 35% too narrow, by our tests."], "caution": "Some of these results are doubtful; see the notes after them.", "values": {"net_doping_per_cm3": [1e+18, 1e+19, 1e+20, 1e+21], "seebeck_coefficient_microvolt_per_K": {"300 K": [-387, -199, -76, null], "600 K": [-494, -300, -140, null], "900 K": [-563, -367, -190, null]}, "seebeck_coefficient_with_scattering_by_density_of_states_microvolt_per_K": {"300 K": [-334, -151, -27, null], "600 K": [-423, -230, -73, null], "900 K": [-481, -286, -114, null]}, "conductivity_over_relaxation_time_1e18_per_ohm_m_s": {"300 K": [0.064, 0.63, 5.9, null], "600 K": [0.061, 0.6, 5.8, null], "900 K": [0.058, 0.58, 5.6, null]}, "fermi_level_above_the_conduction_band_bottom_eV": {"300 K": [-0.05, 0.02, 0.16, null], "600 K": [-0.16, -0.03, 0.14, null], "900 K": [-0.3, -0.11, 0.1, null]}, "conductivity_mass_in_electron_masses": {"300 K": [0.44, 0.45, 0.48, null], "600 K": [0.46, 0.47, 0.49, null], "900 K": [0.48, 0.49, 0.5, null]}, "seebeck_mass_in_electron_masses": {"300 K": [0.44, 0.44, 0.57, null], "600 K": [0.5, 0.51, 0.6, null], "900 K": [0.57, 0.58, 0.63, null]}, "highest_power_factor_over_relaxation_time_1e10_W_per_m_K2_s": {"300 K": 3.7, "600 K": 13, "900 K": 24}, "doping_at_that_power_factor_per_cm3": {"300 K": 2e+20, "600 K": 2e+20, "900 K": 3e+20}, "seebeck_coefficient_at_that_power_factor_microvolt_per_K": {"300 K": -60, "600 K": -99, "900 K": -118}, "with_a_coefficient_of_at_least_100_microvolt_per_K": {"highest_power_factor_over_relaxation_time_1e10_W_per_m_K2_s": {"300 K": 3.0, "600 K": 13}, "doping_at_that_power_factor_per_cm3": {"300 K": 5e+19, "600 K": 2e+20}, "seebeck_coefficient_at_that_power_factor_microvolt_per_K": {"300 K": -101, "600 K": -100}}, "gap_of_these_bands_eV": 4.92}, "structure": {"origin_choice": 2, "cell": {"a": 10.318}, "sites": [["Li", "16c", 0, 0, 0], ["Zn", "8b", 0.375, 0.375, 0.375], ["Cl", "32e", 0.247, 0.247, 0.247]], "relaxed_in": "r²SCAN", "starting_structure": "a measured one from the Crystallography Open Database"}, "ground_state": {"method": "r²SCAN", "program": "dft", "energy_above_hull_meV_per_atom": 0, "magnetic_order": "none"}, "notes_on_the_results": {"notes": ["The bands have a gap of 4.92 eV, against a gap of 4.95 eV without spin–orbit coupling.", "Within 0.3 eV of their bottom, the conduction bands have minima at Γ (one valley) and at Γ (one valley, 0.15 eV higher).", "A null Seebeck coefficient at one doping is where the Fermi level would lie over 0.5 eV beyond the gap, which wasn't calculated.", "The highest power factor is sought among the dopings of 10¹⁷ to 10²¹ per cm³ that give the coefficient the carriers' own sign, and leave the Fermi level within 0.5 eV of the gap. At 300 and 600 K its coefficient is under 100 μV/K in size, so the carriers' own conduction of heat would leave a poor thermoelectric."]}, "run_times": {"this_property": ["r²SCAN+SOC single point with band energies, 3 runs (14 atoms, 4×4×4 k-mesh): from 5 s (bands at 10 k-points) to 12 s (bands at 40 k-points) on 16 vCPUs (AMD EPYC), summing to 23 s.", "BoltzTraP2, band interpolation and Boltzmann transport (14 atoms, 16 bands, 36 irreducible k-points): 5 s on 4 vCPUs (AMD EPYC).", "BoltzTraP2, band interpolation and search for valleys (14 atoms, 16 bands, 36 irreducible k-points): 3 s on 4 vCPUs (AMD EPYC).", "Together these used 6.7 vCPU-minutes."]}}